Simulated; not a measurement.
{"material": "amorphous As₄₀Ge₁₈Se₄₂", "family": "infrared chalcogenide glasses", "design": {"base": "Se", "second": "Ge", "second_percent": 18, "third": "As", "third_percent": 40, "fourth": null, "fourth_percent": 0}, "nominal_atomic_percent": {"As": 40.0, "Ge": 18.0, "Se": 42.0}, "method": "One cell of this glass, which learned potentials quenched from the melt and DFT then relaxed. One cell's values scatter about the glass's. The melts were cooled under a load, which was chosen to bring six trial glasses near their measured densities. So fast a quench leaves more disorder than a real glass has, and the composition may really crystallise or unmix. VASP then calculated the cells in r²SCAN+rVV10 at one k-point, without spin. A learned potential proposes how the ions follow a strain or a field, and directions in which it slides are pinned. That can leave one cell's modulus a fifth too high. The moduli are Voigt's averages, an upper bound. Neighbours are counted within 0.4 Å of the sum of their covalent radii but not across four-membered rings, and their means are over the atoms. The mean bond length averages each kind of bond's median. The formation energy is from the elements' crystals and molecules, with no correction. The electrons' responses are plain r²SCAN's. The spectrum is of independent electrons on a finer mesh, with the empty bands raised by HSE06's shift. Tauc's line is fitted where α is 100,000 to 400,000 per cm. The index is at 1550 nm, from that spectrum alone. The index leaves out the defects' absorption, below the Tauc gap or under 0.25 eV in r²SCAN. A nearly gapless cell's index can be a fifth from the others'.", "check_against_measurements": {"summary": "Against measurements on chalcogenide films and glasses, this method's mean error, and its root-mean-square error in a change, were: density 3% low and 4% (32 cases, and 1 with no value); Young's modulus 14% low and 20% (32 cases); index 7% high and 11% (18 cases); dielectric constant κ 4% high and 24% (8 cases, and 2 with no value); Tauc gap 22% low and 29% (27 cases). Over amorphous materials of all sorts, they were 1% high and 2% for 50 bond lengths, and 1% high and 13% for 53 coordination numbers. Between like materials the Tauc gap did no better than predicting no change. There were too few cases to judge dielectric constant κ. No formation energy or thermal conductivity was compared.", "properties": {"density": {"bar": "met", "least_change_taken_as_resolved": "10%"}, "Young's modulus": {"bar": "missed, with an error in a change of 20%, against a bar of 13% and 44% for predicting no change", "least_change_taken_as_resolved": "22%"}, "refractive index": {"bar": "missed, with an error in a change of 11%, against a bar of 3.5% and 22% for predicting no change", "least_change_taken_as_resolved": "13%"}, "mean bond length": {"bar": "missed, with an error in a change of 2.7% among films, against a bar of 2% and 22% for predicting no change", "least_change_taken_as_resolved": "4%"}, "mean coordination number": {"bar": "missed, with an error in a change of 13% (15% among films), against a bar of 10% and 69% for predicting no change", "least_change_taken_as_resolved": "17%"}}, "failed": {"Tauc gap, between like materials": "an error in a change of 29%, against a bar of 9% and 24% for predicting no change"}}, "atoms_in_the_cell": {"As": 40, "Ge": 18, "Se": 42}, "density_g_per_cm3": 4.452, "youngs_modulus_gpa": 20.269, "mean_coordination": 2.76, "mean_bond_length_angstrom": 2.436, "formation_energy_ev_per_atom": -0.052, "bulk_modulus_gpa": 17.081, "shear_modulus_gpa": 7.782, "failures": [], "structure_from_the_learned_potential": {"cubic_cell_side_angstrom": 14.165, "positions_angstrom": {"As": [[11.919, 7.6, 10.589], [2.801, 5.8, 12.178], [10.893, 3.853, 1.679], [8.086, 6.247, 0.565], [11.586, 1.477, 9.423], [7.272, 13.892, 8.053], [5.36, 4.322, 2.411], [12.012, 5.079, 10.123], [4.171, 10.566, 0.457], [5.419, 8.816, 11.402], [2.41, 8.068, 13.088], [9.187, 3.455, 3.403], [6.96, 8.496, 7.895], [3.325, 6.149, 4.279], [0.88, 4.078, 12.121], [10.389, 6.242, 1.541], [5.902, 6.456, 10.917], [8.888, 8.308, 9.457], [9.993, 6.786, 7.861], [4.492, 8.023, 5.484], [1.839, 3.79, 2.236], [8.862, 13.869, 1.835], [12.009, 0.711, 3.571], [3.79, 0.967, 1.283], [9.054, 7.548, 12.847], [1.424, 9.725, 6.431], [8.068, 6.95, 6.279], [3.812, 3.398, 0.751], [13.273, 7.58, 12.673], [6.237, 11.787, 1.057], [1.933, 11.669, 7.914], [10.216, 1.866, 7.306], [2.511, 0.804, 10.428], [1.61, 0.615, 0.089], [6.092, 10.62, 3.303], [2.967, 8.864, 10.784], [3.459, 1.438, 8.128], [4.804, 8.34, 13.76], [8.369, 6.334, 10.851], [9.579, 1.039, 3.795]], "Ge": [[6.838, 2.11, 7.702], [4.908, 13.676, 8.776], [0.825, 7.363, 2.669], [8.314, 13.797, 10.278], [7.381, 3.121, 1.766], [11.2, 6.444, 13.399], [12.634, 2.806, 4.688], [3.051, 9.795, 4.563], [9.359, 10.389, 4.807], [11.416, 8.607, 7.183], [12.991, 10.088, 3.982], [12.017, 12.6, 11.702], [0.895, 11.253, 13.606], [8.861, 11.756, 12.897], [9.489, 14.115, 13.608], [12.912, 9.753, 13.977], [14.11, 0.431, 6.546], [4.702, 2.935, 4.322]], "Se": [[12.716, 4.562, 3.139], [0.272, 2.306, 1.157], [5.066, 3.016, 8.945], [1.873, 13.291, 6.129], [2.305, 9.17, 2.393], [7.526, 11.927, 4.716], [4.14, 11.829, 4.018], [10.751, 10.615, 11.972], [11.448, 4.314, 12.331], [1.009, 6.503, 4.866], [0.623, 2.477, 5.598], [5.752, 6.509, 8.534], [12.947, 8.405, 2.023], [8.0, 10.299, 0.367], [8.437, 1.326, 11.928], [3.174, 1.194, 3.59], [8.547, 8.197, 4.301], [3.191, 11.664, 12.734], [8.7, 3.354, 8.464], [13.192, 8.63, 8.832], [12.199, 8.003, 5.092], [11.843, 0.079, 13.35], [13.751, 0.594, 8.891], [0.127, 4.318, 9.873], [6.803, 0.827, 1.513], [7.884, 4.028, 13.787], [0.104, 12.095, 11.382], [3.088, 8.248, 7.417], [10.726, 13.344, 9.623], [2.422, 6.647, 9.999], [11.362, 3.764, 6.454], [6.518, 1.751, 5.348], [0.726, 12.878, 1.24], [2.934, 2.847, 11.624], [10.156, 10.662, 7.04], [3.797, 4.466, 5.912], [12.143, 13.634, 5.632], [1.273, 5.787, 0.955], [4.639, 14.056, 11.125], [7.351, 11.789, 11.072], [4.334, 11.482, 8.062], [10.859, 11.068, 3.145]]}}, "structure_relaxed_by_dft": {"cubic_cell_side_angstrom": 14.166, "positions_angstrom": {"As": [[11.898, 7.668, 10.618], [2.807, 5.754, 12.212], [10.911, 3.871, 1.698], [8.089, 6.177, 0.556], [11.625, 1.496, 9.424], [7.336, 13.892, 8.028], [5.351, 4.313, 2.397], [12.026, 5.152, 10.092], [4.111, 10.588, 0.42], [5.363, 8.929, 11.358], [2.379, 8.047, 13.123], [9.166, 3.471, 3.413], [6.934, 8.555, 7.896], [3.374, 6.136, 4.287], [0.84, 4.042, 12.098], [10.397, 6.264, 1.529], [5.822, 6.535, 10.907], [8.883, 8.343, 9.478], [9.998, 6.828, 7.857], [4.506, 8.003, 5.585], [1.846, 3.762, 2.272], [8.854, 13.834, 1.878], [12.077, 0.698, 3.557], [3.759, 0.926, 1.272], [8.997, 7.553, 12.858], [1.414, 9.778, 6.476], [8.032, 7.011, 6.283], [3.776, 3.368, 0.732], [13.279, 7.619, 12.672], [6.222, 11.796, 0.995], [2.002, 11.7, 7.981], [10.261, 1.837, 7.303], [2.545, 0.747, 10.397], [1.572, 0.575, 0.1], [6.081, 10.637, 3.247], [2.887, 8.888, 10.817], [3.515, 1.384, 8.091], [4.806, 8.379, 13.721], [8.282, 6.364, 10.838], [9.615, 1.066, 3.775]], "Ge": [[6.868, 2.114, 7.708], [4.984, 13.652, 8.772], [0.851, 7.321, 2.691], [8.343, 13.797, 10.268], [7.372, 3.09, 1.747], [11.19, 6.474, 13.368], [12.689, 2.808, 4.656], [3.074, 9.781, 4.627], [9.387, 10.396, 4.769], [11.423, 8.662, 7.203], [13.038, 10.141, 3.998], [11.997, 12.592, 11.692], [0.798, 11.214, 13.585], [8.851, 11.712, 12.879], [9.458, 14.067, 13.617], [12.821, 9.769, 14.022], [14.147, 0.465, 6.59], [4.722, 2.913, 4.322]], "Se": [[12.702, 4.642, 3.192], [0.248, 2.274, 1.196], [5.101, 2.984, 8.978], [1.903, 13.297, 6.152], [2.414, 9.065, 2.446], [7.538, 11.926, 4.654], [4.132, 11.826, 4.003], [10.728, 10.597, 11.889], [11.416, 4.345, 12.284], [1.045, 6.467, 4.895], [0.653, 2.531, 5.651], [5.792, 6.501, 8.512], [13.004, 8.438, 2.058], [7.906, 10.223, 0.287], [8.453, 1.316, 11.93], [3.127, 1.216, 3.593], [8.573, 8.208, 4.278], [3.091, 11.599, 12.663], [8.733, 3.348, 8.475], [13.173, 8.761, 8.88], [12.203, 8.054, 5.113], [11.819, 0.022, 13.393], [13.806, 0.62, 8.935], [0.116, 4.312, 9.833], [6.787, 0.787, 1.612], [7.944, 3.96, 13.756], [0.087, 12.171, 11.358], [2.998, 8.193, 7.436], [10.772, 13.336, 9.604], [2.387, 6.643, 10.041], [11.308, 3.746, 6.353], [6.505, 1.678, 5.348], [0.746, 12.802, 1.265], [2.913, 2.825, 11.584], [10.148, 10.704, 7.016], [3.871, 4.457, 5.936], [12.143, 13.714, 5.704], [1.28, 5.764, 0.966], [4.68, 14.021, 11.12], [7.35, 11.799, 11.029], [4.402, 11.447, 8.069], [10.882, 11.105, 3.11]]}}, "run_times": ["melt and quench on a learned NEP in LAMMPS, and an anneal on PET-MAD-S 1.6, 6 runs (100 atoms): 904 to 1,420 s each on 4 vCPUs (AMD EPYC, Intel Xeon).", "r²SCAN+rVV10 relaxation in VASP, 6 runs (100 atoms): 516 to 1,320 s each on 16 vCPUs (AMD EPYC, Intel Xeon).", "r²SCAN response to a field in VASP, with no result: 74 s on 16 vCPUs (Intel Xeon).", "r²SCAN+rVV10 elastic constants in VASP, 6 runs (100 atoms): 595 to 1,187 s each on 16 vCPUs (AMD EPYC).", "HSE06 levels in VASP, 4 runs (100 atoms): 128 to 277 s each on 16 vCPUs (AMD EPYC, Intel Xeon).", "r²SCAN optical spectrum in VASP, 4 runs (100 atoms): 271 to 622 s each on 16 vCPUs (AMD EPYC).", "r²SCAN response to a field in VASP, 3 runs (100 atoms): 1,147 to 2,573 s each on 16 vCPUs (AMD EPYC).", "r²SCAN+rVV10 force constants in VASP, 3 runs (100 atoms): 450 to 625 s each on 16 vCPUs (AMD EPYC, Intel Xeon)."]}